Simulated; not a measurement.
{"formula": "Li3PaGe2Se6", "space_group": "C2/m", "property": "electric field gradients and quadrupole couplings", "method": {"name": "r²SCAN", "program": "dft", "known_error": "In our tests on 74 crystals, 83 quadrupole couplings of various elements lay typically 10% from the measured ones, and within 25% four times in five, though small ones can be far off."}, "notes": ["The gradients are for atoms at rest. Vzz is the tensor's principal value of largest size. A coupling is the size of eQVzz/h, for the isotope's tabulated quadrupole moment Q (Stone, IAEA, INDC(NDS)-0833, 2021). A site's number counts its element's sites in the structure's order. The gradients are calculated with harder PAW data than usual, which can change the gradients at elements other than Pa by about a tenth.", "Spin–orbit coupling is left out, which can move the gradients at and beside Pa. In our tests it moved some heavy elements' by next to nothing, and Bi's in Bi₂Se₃ by over half.", "The remaining notes are on the crystal's structure and ground state.", "Few compounds of Pa have been made, so a missing competing phase is likelier than usual.", "With spin–orbit coupling a gap in r²SCAN is usually too narrow, so it needn't be nearer the real one than the gap without."], "values": {"sites": {"Li1": {"Vzz_1e21_V_per_m2": 0.028, "asymmetry": 0.35, "isotope": "7Li", "quadrupole_coupling_size_MHz": 0.027, "highest_NQR_line_MHz": 0.014}, "Li2": {"Vzz_1e21_V_per_m2": -0.014, "asymmetry": 0.67, "isotope": "7Li", "quadrupole_coupling_size_MHz": 0.013, "highest_NQR_line_MHz": 0.007}, "Pa": {"Vzz_1e21_V_per_m2": 9.57, "asymmetry": 0.17, "Vzz_axis": "at 55° to its shortest bond (to Se)"}, "Ge": {"Vzz_1e21_V_per_m2": -0.71, "asymmetry": 0.22, "isotope": "73Ge", "quadrupole_coupling_size_MHz": 3.39, "highest_NQR_line_MHz": 0.563}, "Se1": {"Vzz_1e21_V_per_m2": -11.6, "asymmetry": 0.02}, "Se2": {"Vzz_1e21_V_per_m2": -10.6, "asymmetry": 0.08}}}, "structure": {"cell": {"a": 6.994, "b": 12.116, "c": 6.754, "beta": 110.15}, "sites": [["Li", "2a", 0, 0, 0], ["Li", "4g", 0, 0.3281, 0], ["Pa", "2d", 0, 0.5, 0.5], ["Ge", "4h", 0, 0.1651, 0.5], ["Se", "4i", 0.2524, 0, 0.7444], ["Se", "8j", 0.2467, 0.3362, 0.7472]], "relaxed_in": "r²SCAN", "starting_structure": "a calculated one from the Alexandria database"}, "ground_state": {"method": "r²SCAN", "program": "dft", "energy_above_hull_meV_per_atom": 32, "magnetic_order": "none"}, "notes_on_the_results": {"notes": ["The remaining notes are on the crystal's structure and ground state.", "At its size, the gap in r²SCAN is typically 20 to 40% too narrow, by our tests, and can be under half the real one."]}, "run_times": {"this_property": ["r²SCAN single point with electric field gradients (12 atoms, 135 k-points, 800 eV cutoff): 2.1 min on 4 vCPUs (Intel Xeon)."]}}